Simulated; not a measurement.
{"formula": "Y3Pd4Al7", "space_group": "C2/m", "property": "Bader charges", "method": {"name": "r²SCAN, with Bader's analysis of the density", "program": "our DFT code", "known_error": "In our tests on over 100 crystals, our DFT code's and VASP's mean charges of an element differed by 0.01 e in the median, and by about 0.3 e at most, in perchlorates, where our DFT code's match a calculation with all the electrons."}, "notes": ["Sites are numbered by element in the order of the structure's list, and are given only where an element's atoms differ by 0.05 e or more.", "A Bader charge is not an oxidation state: in a salt it's usually smaller, and in an alloy it also counts how the atoms share the space.", "Our own script averages the atoms' charges, and gives any maximum of the density on a bond between two like atoms of a non-metal or metalloid to those atoms.", "Electrons between the atoms, as in an electride, count as an atom's unless the density has a maximum there."], "structure": {"cell": {"a": 15.612, "b": 4.266, "c": 9.413, "beta": 125.14}, "sites": [["Y", "2a", 0, 0, 0], ["Y", "4i", 0.3069, 0, 0.3055], ["Pd", "4i", 0.1177, 0, 0.8404], ["Pd", "4i", 0.3377, 0, 0.714], ["Al", "2c", 0, 0, 0.5], ["Al", "4i", 0.1491, 0, 0.4188], ["Al", "4i", 0.3192, 0, 0.9751], ["Al", "4i", 0.4962, 0, 0.7056]], "relaxed_in": "r²SCAN", "starting_structure": "a calculated one from the Alexandria database"}, "values": {"mean_charges_e": {"Y": 1.68, "Pd": -2.82, "Al": 0.9}, "charges_of_unlike_sites_e": {"Y1": 1.79, "Y2": 1.62, "Al1": 0.29, "Al2": 0.88, "Al3": 1.23, "Al4": 0.88}, "mean_basin_volumes_Å3": {"Y": 15.5, "Pd": 30.4, "Al": 12.6}}, "ground_state": {"method": "r²SCAN", "program": "our DFT code", "energy_above_hull_meV_per_atom": 30, "magnetic_order": "none"}, "run_times": {"this_property": ["Our DFT code, r²SCAN single point with Bader charges (14 atoms, 400 k-points): 25 s on 16 vCPUs (AMD EPYC)."]}}